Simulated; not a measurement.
{"formula": "Ca2GaGe", "space_group": "P2_1/m", "property": "optical response and colour of a metal", "method": {"name": "r²SCAN", "program": "dft", "known_error": "In our tests on 21 metals, its reflectance near 633 nm missed the measured one by 4 percentage points in the median, but by 19 to 28 in copper, TiN and AuAl₂, and in an earlier test by 38 in VN."}, "notes": ["The spectrum is that of independent particles, without local fields or spin–orbit coupling. The free electrons' damping isn't calculated, but taken as 0.1 eV. The transitions between bands are smeared by 0.1 eV, and their lifetimes, which would smooth peaks and dips, are left out.", "A reflectance is a flat surface's at normal incidence, and the colour is that of its mirror reflection in daylight. They and ε are means over polarisations. The film is free-standing and has that mean ε, and the sunlight is AM1.5G. The sphere is far smaller than the wavelength, and a value for a range is a mean over photon energy.", "The lowest plasmon is taken as the first energy at which ε₁ rises through zero with an ε₂ under 2, or under 5 if that zero is sharp. The strongest peak of energy loss can lie far higher. Over 8 eV ε₁ often grazes zero, so the plasmon can be many eV wide, and another zero could have counted. Its energy hasn't been tested against measurement."], "caution": "The crystal's structure or ground state is in some doubt; see the notes after the results.", "structure": {"cell": {"a": 5.946, "b": 4.128, "c": 8.67, "beta": 107.35}, "sites": [["Ca", "2e", 0.2055, 0.25, 0.4277], ["Ca", "2e", 0.7129, 0.25, 0.9324], ["Ga", "2e", 0.6403, 0.25, 0.2852], ["Ge", "2e", 0.1487, 0.25, 0.7849]], "relaxed_in": "r²SCAN", "starting_structure": "a calculated one from the Alexandria database"}, "values": {"unscreened_plasma_energy_of_free_electrons_eV": 2.59, "least_unscreened_plasma_energy_over_polarisations_eV": 1.58, "polarisation_of_plasmon_and_onset": "in the direction in which the crystal conducts best", "lowest_plasmon_eV": 12.73, "interband_onset_eV": null, "reflectance_percent": {"450 nm": 43, "550 nm": 45, "633 nm": 43, "650 nm": 43}, "permittivity_at_633_nm": {"ε1": 9.4, "ε2": 17}, "interband_ε2": {"0.5 eV": 3.4, "0.75 eV": 3.8, "1 eV": 7.0, "1.25 eV": 8.6, "1.5 eV": 13, "2 eV": 17, "3 eV": 13, "5 eV": 6.4}, "colour_CIELAB": {"L*": 73, "a*": -1, "b*": 2, "C*": 2}, "sunlight_absorbed_by_an_opaque_piece_percent": 57, "daylight_through_a_10_nm_film_percent": 28, "width_of_hyperbolic_range_eV": 0.22, "absorption_of_a_small_sphere_in_water_um2_per_um3": {"400 to 700 nm": 14, "700 to 1350 nm": 5.3}, "mean_interband_ε2_from_800_to_2500_nm": 7.1}, "ground_state": {"method": "r²SCAN", "program": "dft", "energy_above_hull_meV_per_atom": 12, "magnetic_order": "none"}, "notes_on_the_results": {"notes": ["The free electrons' plasma energy is 2.59 eV (3.4 at 36° from c, 2.5 along b and 1.6 at 19° from a). The plasmon is given for light polarised in the direction in which the crystal conducts best. That polarisation's ε₁ first rises through zero at 0.92 eV, but with an ε₂ of 8.8 that is too damped to count as a plasmon. The lowest zero that is sharp, or has little loss, is the plasmon at 12.73 eV.", "Up to 8 eV, the mean ε₂ of the transitions between bands has a local peak of 17 at 2.0 eV. For light polarised in the direction in which the crystal conducts best, the ε₂ of the transitions between bands is already over 1 at 0.3 eV, the lowest energy that is looked at, so no onset is given. A clear window, in which it stays under 1 just above the plasmon, is looked for only where the plasmon lies under 5 eV.", "At 633 nm, by axis, ε is 4.3 + 7.9i at 36° from c, 11 + 28i along b and 13 + 14i at 19° from a. Depending on the polarisation, the reflectance runs from 32 to 55%, a contrast of 23 points.", "The absorption of a small sphere of it in water has no strong, clear peak between 0.5 and 5 eV, but rises to 70 μm² per μm³ by 5 eV. The sphere's plasmon needs ε₁ near −3.5 and a small ε₂.", "From 0.53 eV to 0.75 eV the crystal is hyperbolic: ε₁ is negative for one polarisation and positive for another, and in both larger in size than ε₂. The loss matters least at 0.65 eV, where ε is −16 + 7.9i at 40° from c and 7.6 + 3.6i along b. Its lower end is set by the positive ε₁, and just beyond it ε is 6.9 + 7.3i at 22° from a. Its upper end is set by the negative ε₁, and just beyond it ε is −7.0 + 7.2i at 40° from c.", "The remaining notes are on the crystal's structure and ground state.", "The crystal lies 12 meV per atom above another structure of this formula, one built by analogy with a form of Ca₂GaSi, in space group Amm2."]}, "run_times": {"this_property": ["r²SCAN single point with independent-particle optics (8 atoms, 288 k-points, 144-point k-mesh for the optics, 125 bands, k·p interpolation between the k-points): 2.0 min on 4 vCPUs (AMD EPYC)."]}}